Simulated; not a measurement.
{"formula": "AgBi2InS5", "space_group": "Cmc2_1", "property": "point defect", "of": {"defect": "In vacancy"}, "method": {"name": "HSE06 supercell at one k-point, with the atoms held where r²SCAN left them after a search in PBEsol, and corrected for its size", "program": "VASP 6.6.1, with our DFT code for the band gap and the permittivities, and pydefect 0.10.1 for the correction"}, "notes": ["Charges from +1 to −3 were calculated, in a supercell of 54 atoms whose images lie 10.6 Å apart. There, at one mean-value k-point, away from Γ, VASP relaxed 42 defect structures with PBEsol, and then, with r²SCAN, the best at each charge that the defect held. A relaxation stops, often at its first step in the second functional, once it is predicted to gain under 4 meV more in the first or 8 meV in the second, and that gain is counted. One that runs out of steps may have up to 50 meV left. The size correction (after Kumagai and Oba) uses a static permittivity of 16 to 84 by axis.", "Only the nearest neighbours are listed, so longer bonds may be left out.", "The remaining notes are on the crystal's structure and ground state.", "r²SCAN puts Cu's and Ag's filled d levels too high, so such a compound's gap is typically 0.6 to 1.1 eV too narrow, and can close.", "With spin–orbit coupling a gap in r²SCAN is usually too narrow, so it needn't be nearer the real one than the gap without."], "caution": "Some of these results are doubtful; see the notes after them.", "structure": {"cell": {"a": 3.923, "b": 17.691, "c": 12.714}, "sites": [["Ag", "4a", 0, 0.0124, 0], ["Bi", "4a", 0, 0.347, 0.2778], ["Bi", "4a", 0, 0.4047, 0.7338], ["In", "4a", 0, 0.2937, 0.9828], ["S", "4a", 0, 0.0033, 0.6972], ["S", "4a", 0, 0.1453, 0.924], ["S", "4a", 0, 0.2064, 0.329], ["S", "4a", 0, 0.2192, 0.6136], ["S", "4a", 0, 0.4347, 0.9328]], "relaxed_in": "r²SCAN", "starting_structure": "a calculated one from the Alexandria database"}, "values": {"host_band_gap_eV": 1.86, "stable_charges": null, "transition_levels": [{"charges": "+1/-3", "above_valence_band_eV": null, "below_conduction_band_eV": null}]}, "ground_state": {"method": "r²SCAN", "program": "our DFT code", "energy_above_hull_meV_per_atom": 46, "magnetic_order": "none"}, "notes_on_the_results": {"notes": ["VASP then ran HSE06 on four of the defect's structures and on the perfect cell, with the atoms held. Those are the states that were stable in r²SCAN or might become so, and the hybrid hasn't tested any other charge. The valence-band top is the perfect cell's highest level, moved by r²SCAN's step from its k-point to the true top, and the gap of 1.9 eV is HSE06's by our DFT code. These values leave out spin–orbit coupling, which narrows the ground state's gap by 0.33 eV.", "As the Fermi level rises through the gap, the defect's charge seems to go from +1 to −3. (+1/−3) isn't settled: at a charge of 0, its hole might trap itself in so polar a crystal, and no distortion that would trap it was calculated. The charge of +1 may not be stable at all, since the state at a charge of −2 may lie lower.", "Counting from the valence-band top, the study from r²SCAN's energies, in the same gap, has (+1/−3) unsettled at 0.56 eV. Not all of that study's levels are settled.", "At a charge of −3, its 6 nearest S (at first 2.57 to 2.77 Å away) move by up to 0.3 Å outwards and 0.1 Å inwards. At a charge of +1, one S atom nearby moves 2.5 Å, into the empty site, and then has 2 S at 2.03 to 2.11 Å.", "At a charge of +1 and −1 at least one starting structure didn't settle, or rearranged the whole cell, and is left out. At a charge of −1 or above, the vacancy's holes can bond the anions around it in many ways. So further starting structures brought those anions together, or moved one towards the empty site. The most promising new structures, if any, were also relaxed in r²SCAN, and count where it finds them clearly lower. A still lower one isn't ruled out.", "These further numbers aren't settled. By HSE06's own states, at +1, 0, −1 and −3, (0/−1) lies 0.19 eV inside the valence band, and (+1/−3) lies 0.62 eV above the valence-band top."], "on_the_method": {"known_error": "This sort of defect wasn't checked systematically, but donors' levels deeper than 0.1 eV were 0.3 eV from measured ones on average, and anion vacancies' 0.5 eV."}}, "run_times": {"this_property": ["Our DFT code, r²SCAN single point (18 atoms, 24 k-points): 15 s on 4 vCPUs (AMD EPYC).", "Our DFT code, HSE06 single point with band energies (18 atoms, 60 k-points, bands at 3 k-points): 4.1 min on 32 vCPUs (Intel Xeon).", "Our DFT code, r²SCAN single point with band energies (18 atoms, 81 k-points, bands at 4 k-points): 27 s on 4 vCPUs (AMD EPYC).", "Our DFT code, r²SCAN DFPT Γ-point phonons, permittivity and Born charges with their ground state (18 atoms, 81 k-points, further k-points of its own for the field's response): 2.9 min on 16 vCPUs (AMD EPYC).", "Our DFT code, r²SCAN DFPT Γ-point phonons with their ground state (18 atoms, 240 k-points): 4.5 min on 16 vCPUs (AMD EPYC).", "pydefect, finite-size charge corrections, 51 runs: 2 to 3 s each on 4 vCPUs (AMD EPYC), summing to 2.0 min.", "Its runs, timed or not, include those on the perfect crystal, and the semilocal search for the defect's structures."]}}